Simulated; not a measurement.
{"material": "amorphous Zr₂Al₂O₇", "defect": "N in place of O", "method": "These results are calculated by density functional theory, in the hybrid HSE06 unless a key names another functional. The film is modelled by 6 periodic cells, with no surface, which were chosen from 8 for a low energy and a wide gap. First the learned potential PET-MAD-S 1.6 quenched them from the melt at about 60 K/ps, with springs to keep hot anions from pairing. r²SCAN then aged each by keeping whichever of over 100 local disturbances lowered it, and r²SCAN+rVV10 relaxed it to zero stress. Plain r²SCAN then relaxed its atoms once more. Each site is a random O atom of a cell. The film only relaxes about the defect, and isn't melted or annealed with it, so an impurity that was there during growth may be bonded otherwise. Our plane-wave PAW DFT code relaxed each charge at fixed volume and spin, first in r²SCAN (500 eV) from distorted starts and from the neighbouring charges' structures, and then in HSE06 (450 eV) from the best of those, at Γ. Spin–orbit coupling and zero-point motion are left out. Charged cells have Kumagai and Oba's correction, and vertical levels that of Gake et al., both in our own code, with the film's dielectric constants from perturbation theory in r²SCAN, at Γ in one to three of its cells.", "known_error": "In our tests, mostly on vacancies, H and main-group guests in oxides and nitrides, a site's thermodynamic level in HSE06 moved by 0.05 eV in VASP at the same structures (root mean square), by 0.2 in a cell four times as large, and by 0.2 with 60% more starts, which moved a mean of six sites by 0.1. Most hardly moved, and a few by 1 eV or more. Those starts moved HSE06's vertical levels by 0.4 eV, and formation energies in both HSE06 and r²SCAN by 0.2, apart from two sites in Si₃N₄. Where we compared them, HSE06's gaps of such cells lay from about 1.5 eV under measured ones (SiO₂ and AlN) to about 1 over (Nb₂O₅), so whether a level near an edge is in a real film's gap isn't settled.", "check_against_measurements": "In HSE06, eleven vertical levels in amorphous oxides were 0.9 eV from measured absorption, photoemission and detrapping energies (root mean square), which misses our bar of 0.6, though an absorption also has the attraction that these leave out. The error in a change was 1.2 eV, against 2.1 for predicting none. HSE06's thermodynamic levels in two silicate glasses failed against redox potentials in melts: under 80% of pairs were in order, and changes were worse than predicting none. A melt compensates each charge and these cells don't, and the errors follow the defect's charge, by about 1 eV for each unit.", "definitions": "A level is the Fermi level at which two relaxed charges are equal in energy, whatever barrier lies between them. A vertical level keeps the atoms of its first charge, and has no attraction between electron and hole. Each method's edges are its own highest filled and lowest empty levels of the same cell with nothing added. They can be tail states, and they and the film's own traps can lie on the miscoordinated atoms that a fast quench leaves. U is the level at which a charge gains an electron less that at which it loses one. It is given only at sites where every carrier is on or beside the defect, so its mean needn't be the difference of the mean levels. A carrier counts as spread if under about half of it lies in a sphere of 15 atoms' volume. So small a cell can't hold a shallow, hydrogen-like state. A state with no unpaired electron is spin-restricted. Each method has its own state of each charge, which is the lowest that it found, except that one with a spread carrier has to be 0.7 eV lower to count, and one with a carrier trapped elsewhere 0.5 eV. Charges that weren't tried can be lower, as the film itself can trap further carriers. A bond is any contact within 0.45 Å of the covalent radii's sum that no third atom bridges at over 80°. Formation energies have the Fermi level at the method's own valence edge, and exchange atoms with N₂ molecules and O₂ molecules. They leave out what the glass itself gained, where undoing the defect shows a gain. An atom's spin or share is that in its Voronoi cell.", "charges_tried": ["+1", "0", "−1"], "site": "3 of 6", "place_angstrom": [6.28, -2.27, 10.36], "bonds_of_the_O_that_was_there_in_r2scan": "Al at 1.92, Zr at 2.01, Zr at 2.08 Å", "the_host_cells_atoms_by_number_of_bonds_in_r2scan": {"Al": {"4": 6, "5": 11, "6": 3}, "O": {"2": 1, "3": 41, "4": 27, "5": 1}, "Zr": {"6": 5, "7": 9, "8": 6}}, "structure_before_relaxing_made_from_the_r2scan_host": {"lattice_angstrom": [[10.714, -0.112, -0.117], [-0.111, 10.955, 0.181], [-0.117, 0.184, 10.579]], "positions_angstrom": {"Al1": [8.22, 5.97, 4.53], "Al2": [-0.12, 9.54, 8.45], "Al3": [1.67, 11.92, 8.99], "Al4": [3.03, 5.37, 9.95], "Al5": [2.36, 6.04, 5.57], "Al6": [3.88, 1.42, 3.73], "Al7": [2.24, 8.37, 7.06], "Al8": [3.09, 9.42, 4.25], "Al9": [5.32, 5.04, 1.35], "Al10": [0.44, 10.5, 5.94], "Al11": [8.19, 6.18, 1.5], "Al12": [6.21, 10.92, 4.42], "Al13": [10.07, 7.25, 6.2], "Al14": [9.05, 4.87, 7.51], "Al15": [2.43, 8.72, 9.98], "Al16": [0.48, 9.7, 2.77], "Al17": [6.4, 0.67, 9.99], "Al18": [9.58, 0.92, 4.0], "Al19": [8.04, 8.99, 10.18], "Al20": [10.27, 1.46, 7.39], "O21": [3.46, 7.43, 6.14], "O22": [1.35, 4.75, 6.34], "O23": [5.18, 2.95, 7.46], "O24": [4.55, 4.38, 10.53], "O25": [7.58, 3.0, 1.59], "O26": [10.49, 10.19, 4.18], "O27": [0.03, 1.33, 9.42], "O28": [7.52, 8.66, 8.51], "O29": [3.18, 10.85, 3.2], "O30": [9.52, 5.05, 0.88], "O31": [9.71, 9.64, 9.77], "O32": [1.08, 7.31, 6.11], "O33": [3.54, 7.08, 9.63], "O34": [7.69, 10.77, 10.78], "O35": [8.66, 0.64, 7.5], "O36": [5.28, 4.23, 2.88], "O37": [8.04, 10.95, 4.48], "O38": [4.25, 8.09, 3.63], "O39": [9.62, 4.55, 9.16], "O40": [3.62, 9.01, 1.01], "O41": [9.45, 2.41, 0.06], "O42": [1.24, 5.3, 9.75], "O43": [9.86, 9.13, 6.68], "O44": [9.32, 5.28, 5.77], "O45": [4.66, 10.03, 5.07], "O46": [3.22, 2.28, 2.34], "O47": [9.79, 1.19, 2.27], "O48": [10.56, 1.17, 5.52], "O49": [6.85, 3.41, 5.56], "O50": [5.54, 9.14, 7.09], "O51": [0.85, 3.25, 1.36], "O52": [8.86, 7.26, 0.18], "O53": [2.43, 5.87, 3.78], "O54": [8.99, 2.66, 4.07], "O55": [9.31, 3.02, 7.04], "O56": [4.94, 0.8, 0.14], "O57": [1.74, 8.62, 3.27], "O58": [7.41, 7.53, 2.46], "O59": [2.77, 5.2, 1.28], "O60": [2.07, 10.51, 10.01], "O61": [8.18, 5.06, 3.06], "O62": [6.55, 6.13, 5.12], "O63": [6.73, 2.38, 9.48], "O64": [6.9, 5.35, 0.56], "O65": [1.14, 8.31, 8.6], "O66": [1.11, 2.54, 7.71], "O67": [3.78, 1.5, 5.49], "O68": [9.22, 7.45, 4.58], "O69": [6.42, 0.61, 5.99], "O70": [7.17, 8.8, 5.33], "O71": [0.19, 4.42, 3.54], "O72": [3.35, 1.3, 7.99], "O73": [9.58, 9.36, 1.94], "O74": [1.88, 2.93, 4.71], "O75": [3.47, 9.21, 8.28], "O76": [1.38, 7.54, 0.54], "O77": [9.65, 6.64, 7.86], "O78": [4.77, 6.65, 1.66], "O79": [1.06, -0.05, 1.41], "O80": [2.39, 2.13, 10.19], "O81": [5.61, 6.62, 7.51], "O82": [6.43, 9.87, 2.97], "O83": [0.66, 10.96, 7.73], "O84": [7.36, 4.45, 8.02], "O85": [3.86, 4.81, 5.86], "O86": [3.2, 4.16, 8.53], "O87": [5.94, 11.2, 8.5], "O88": [2.13, 9.81, 5.86], "O89": [5.67, 1.46, 3.52], "Zr90": [3.04, 0.32, 0.98], "Zr91": [10.71, 3.5, 5.26], "Zr92": [9.77, 0.45, 11.0], "Zr93": [5.72, 4.83, 6.61], "Zr94": [4.5, 0.0, 6.83], "Zr95": [7.2, 2.18, 7.24], "Zr96": [2.76, 7.1, 2.16], "Zr97": [7.54, 9.91, 7.02], "Zr98": [5.23, 8.06, 8.8], "Zr99": [9.63, 3.32, 2.13], "Zr100": [2.14, 3.94, 2.8], "Zr101": [8.36, 9.04, 3.54], "Zr102": [10.45, 6.58, 9.86], "Zr103": [5.53, 8.5, 1.83], "Zr104": [5.37, 7.84, 5.46], "Zr105": [7.83, 4.01, 10.19], "Zr106": [4.36, 2.7, 9.4], "Zr107": [0.49, 3.38, 9.95], "Zr108": [6.79, 3.18, 3.46], "Zr109": [2.87, 3.12, 6.61], "N110": [6.28, -2.27, 10.36]}}, "gap_in_hse06_ev": 5.06, "gap_in_r2scan_ev": 3.94, "levels": [{"charges": "+1/0", "above_valence_edge_in_hse06_ev": 2.19, "below_conduction_edge_in_hse06_ev": 2.87, "above_valence_edge_in_r2scan_ev": 1.22}, {"charges": "0/−1", "above_valence_edge_in_hse06_ev": 1.4, "below_conduction_edge_in_hse06_ev": 3.66, "above_valence_edge_in_r2scan_ev": 0.72}, {"charges": "+1/−1", "above_valence_edge_in_hse06_ev": 1.8, "below_conduction_edge_in_hse06_ev": 3.26, "above_valence_edge_in_r2scan_ev": 0.97}], "vertical_levels": [{"from_charge": "0", "to_charge": "−1", "above_valence_edge_in_hse06_ev": 3.17, "below_conduction_edge_in_hse06_ev": 1.9}, {"from_charge": "−1", "to_charge": "0", "above_valence_edge_in_hse06_ev": -0.08, "below_conduction_edge_in_hse06_ev": 5.14, "notes_on_hse06": ["Here it lies within the valence band."]}], "u_by_charge_in_hse06_ev": {"0": -0.79}, "states_in_hse06": [{"charge": "+1", "unpaired_electrons": 0, "carriers": "on or beside the defect", "lowest_of_the_charges_tried_at_fermi_levels": "below 1.80 eV", "formation_energy_in_hse06_ev": 3.29, "formation_energy_in_r2scan_ev": 4.19, "correction_included_in_hse06_ev": 0.13, "bonds_of_the_added_N": "O at 1.49, Al at 1.95, Zr at 2.10, Zr at 2.25 Å", "new_bonds_between_anions": ["O40–N110 at 1.49 Å"], "unpaired_electrons_tried_in_either_method": [0, 2], "starts": {"HSE06": 1, "r²SCAN": 17}, "largest_force_ev_per_angstrom": 0.02, "relaxed_positions_of_atoms_that_moved_over_0.15_angstrom": {"Al17": [6.07, 0.07, 10.11], "Al19": [8.29, 9.02, 10.35], "O28": [7.2, 8.75, 8.96], "O34": [7.61, 10.64, 10.89], "O40": [3.93, 9.11, 0.76], "O70": [7.23, 8.89, 5.52], "O82": [6.44, 9.75, 3.15], "Zr90": [2.98, 0.47, 0.99], "Zr97": [7.45, 9.93, 7.27], "Zr103": [5.63, 8.37, 2.0], "N110": [5.25, -1.66, 10.47]}}, {"charge": "0", "unpaired_electrons": 1, "carriers": "on or beside the defect", "formation_energy_in_hse06_ev": 5.49, "formation_energy_in_r2scan_ev": 5.41, "bonds_of_the_added_N": "Al at 1.95, Zr at 2.11, Zr at 2.15 Å", "atoms_with_most_spin": [{"atom": "N110", "spin": 0.75}, {"atom": "O40", "spin": 0.12, "from_the_added_atom_angstrom": 2.5, "bonds": "Al at 1.99, Zr at 2.19, Zr at 2.31, Zr at 2.40 Å"}], "unpaired_electrons_tried_in_either_method": [1], "starts": {"HSE06": 1, "r²SCAN": 14}, "largest_force_ev_per_angstrom": 0.014, "relaxed_positions_of_atoms_that_moved_over_0.15_angstrom": {"Al17": [6.21, 0.22, 10.03], "Al19": [8.28, 9.06, 10.25], "O28": [7.39, 8.76, 8.75], "N110": [5.75, -1.66, 10.29]}}, {"charge": "−1", "unpaired_electrons": 0, "lowest_of_the_charges_tried_at_fermi_levels": "above 1.80 eV", "formation_energy_in_hse06_ev": 6.89, "formation_energy_in_r2scan_ev": 6.13, "correction_included_in_hse06_ev": 0.09, "bonds_of_the_added_N": "Al at 1.93, Zr at 2.05, Al at 2.06, Zr at 2.12 Å", "unpaired_electrons_tried_in_either_method": [0], "starts": {"HSE06": 1, "r²SCAN": 9}, "largest_force_ev_per_angstrom": 0.039, "relaxed_positions_of_atoms_that_moved_over_0.15_angstrom": {"Al17": [6.19, 0.05, 10.02], "O34": [7.76, 10.88, 10.71], "N110": [6.12, -1.86, 10.27]}}]}